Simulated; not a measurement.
{"formula": "Bi2ZnB2O7", "space_group": "Pba2", "property": "the electronic and static permittivities, Born charges and optical vibrations at Γ", "method": {"name": "the dielectric response, starting from the crystal as relaxed in r²SCAN+D3", "program": "our DFT code", "run_in": "r²SCAN+D3", "as_run": ["Our DFT code calculated the response to a field and the vibrations at Γ by perturbation theory in r²SCAN+D3, for the relaxed crystal."], "by_quantity": ["birefringence: r²SCAN+D3, of the electrons alone, at long wavelengths; in size", "refractive index: r²SCAN+D3, of the electrons alone, at long wavelengths"], "in_general": "Perturbation theory gives the electronic permittivity and, except in most magnets, the Born charges. Where it can't take the ground state's functional, another stands in. Harmonic vibrations give the ions' part. Against measurements, r²SCAN's electronic permittivity was typically 5% off (HSE06's 2%), at worst 31% high or 66% low, and the top frequency 3%. Across 120 crystals, r²SCAN's static permittivity was typically 4% off below 20, and 21% above. Our DFT code gives the electrons' response and force constants. A repeat uses VASP. Our own scripts take slopes where runs give only forces or Berry phases, impose symmetry and sum rules, find the modes, and apply Gonze and Lee's formulas."}, "notes": ["Our DFT code calculated the response to a field and the vibrations at Γ by perturbation theory in r²SCAN+D3, for the relaxed crystal."], "values": {"electronic_permittivity": 4.3, "static_permittivity": 19.2, "refractive_index": 2.073, "birefringence": 0.068, "lowest_optical_vibration_at_Γ_in_cm⁻¹": 53, "highest_vibration_at_Γ_without_the_longitudinal_shift_in_cm⁻¹": 1386, "highest_vibration_at_Γ_with_the_longitudinal_shift_in_cm⁻¹": 1429}, "structure": {"cell": {"a": 10.789, "b": 10.947, "c": 4.892}, "sites": [["Bi", "4c", 0.0143, 0.1864, 0], ["Bi", "4c", 0.1796, 0.531, -0.0025], ["Zn", "4c", 0.2406, 0.2587, 0.5094], ["B", "4c", 0.0151, 0.6274, 0.4549], ["B", "4c", 0.1161, 0.9798, 0.4966], ["O", "2a", 0, 0, 0.6217], ["O", "2b", 0, 0.5, 0.3643], ["O", "4c", 0.0212, 0.641, 0.7512], ["O", "4c", 0.0861, 0.2975, 0.331], ["O", "4c", 0.1307, 0.6724, 0.3127], ["O", "4c", 0.1345, 0.022, 0.2403], ["O", "4c", 0.1985, 0.9153, 0.6455], ["O", "4c", 0.1997, 0.174, 0.8426]], "relaxed_in": "r²SCAN+D3", "starting_structure": "a measured one from the Crystallography Open Database"}, "notes_on_the_results": {"notes": ["Electronic permittivity ε∞, with the ions held: 4.43 along a, 4.15 along b and 4.30 along c, with a mean of 4.30. Well below the gap and above the vibrations, the mean gives a refractive index of 2.073, and the birefringence is 0.068.", "Born charges in e, as means over directions, with their range over an element's sites: Bi +4.11 to +4.36, Zn +2.23, B +2.33 to +2.67, O −2.40 to −2.13.", "Static permittivity, with the ions free and the cell held: 27.3 along a, 16.7 along b and 13.5 along c, with a mean of 19.2. Of the 14.9 that the ions add to the mean, 2.30 comes from the vibration at 57 cm⁻¹ (kinetic energy 85% Bi) and 1.68 from that at 100 cm⁻¹ (42% Bi, 34% O and 19% Zn). The polar vibrations' mean frequency, weighted by what each adds and taken over inverse squares, is 102 cm⁻¹.", "Optical vibrations at Γ, without the longitudinal shift, run from 53 to 1386 cm⁻¹, and number 141. The lowest one's kinetic energy is 58% Bi and 33% O, and the highest one's 74% B and 26% O. With the field that a long polar wave brings, the highest frequency in any direction is 1429 cm⁻¹."]}, "run_times": {"this_calculation": ["Our DFT code, r²SCAN+D3 DFPT Γ-point phonons, permittivity and Born charges with their ground state (48 atoms, 24 k-points, 96-point k-mesh for the field's response in a reduced basis): 98 min on 16 vCPUs (Intel Xeon)."]}}